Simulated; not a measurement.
{"formula": "YFe2B2", "space_group": "I4/mmm", "property": "orbital make-up of the electronic states", "method": {"name": "r²SCAN, with Löwdin's projections of the states", "program": "our DFT code", "known_error": "In our tests on 61 crystals, our DFT code and VASP agreed within 0.05 eV on a centre and 1 point on a share nine times in ten, but another choice of orbitals often changes a share by 10 to 60% of itself, and typically moves a centre by 0.1 eV, or by 0.3 for an early metal's d and 0.7 for a metal's p."}, "notes": ["Our DFT code projects the states on free atoms' orbitals, made orthogonal by Löwdin's method, and our own script averages over energy, so counts and shares are approximate.", "A shell's centre is the mean energy of the middle 80% of its filled states, over all its element's atoms, and its marks are the means around their 10% and 90% points. Its count includes its share of the bonds, so a formally empty shell has one too.", "Energies are from the Fermi level, and states are counted down to −12 eV, or −17 for Y 4d and B 2p. A shell may have gaps between its marks, so its centre is a mean and needn't be a level. Weight in a distant band can pull a mark far out, and the centre too.", "Densities of states are of both spins, and are converged to about 5%, except beside narrow peaks and in dips. Those at the Fermi level are averaged over about 0.1 eV, so beside a steep edge they take in its tail.", "The rest of the states lies in shells that aren't named, such as most elements' outer s, or in no orbital, as between the atoms. Most metals' empty p shells aren't projected on, so their neighbours' counts and shares take in part of that weight.", "The d shell of Y is wide enough to take in part of the neighbours' states, so its weight in the filled states and at the Fermi level can be too high.", "The remaining notes are on the crystal's structure and ground state.", "r²SCAN puts the magnetic metals Cr, Fe and Co too low in energy beside many of their compounds, so one that has been made can seem unstable, most of all where that element is among its competing phases.", "r²SCAN can give a metal moments that are too large, or that the real one lacks, and can choose the wrong order."], "caution": "The crystal's structure or ground state is in some doubt; see the notes after the results.", "structure": {"cell": {"a": 3.461, "c": 9.954}, "sites": [["Y", "2a", 0, 0, 0], ["Fe", "4d", 0, 0.5, 0.25], ["B", "4e", 0, 0, 0.3667]], "relaxed_in": "r²SCAN", "starting_structure": "a calculated one from the Materials Project"}, "values": {"filled_shells": {"Y 4d": {"electrons_per_atom": 2.1, "centre_eV": -3.28, "lower_mark_eV": -7.9, "upper_mark_eV": -0.6}, "Fe 3d": {"electrons_per_atom": 6.7, "centre_eV": -2.72, "lower_mark_eV": -5.0, "upper_mark_eV": -0.9}, "B 2p": {"electrons_per_atom": 2.6, "centre_eV": -3.19, "lower_mark_eV": -5.5, "upper_mark_eV": -1.1}}, "states_at_the_fermi_level_per_eV_per_atom": 0.33, "mean_states_per_eV_per_atom_in_ranges_from_the_fermi_level": {"−1.5 to 0 eV": 0.51, "−0.3 to 0 eV": 0.41, "0 to 0.3 eV": 0.35, "0 to 1.5 eV": 0.65}, "shares_at_the_fermi_level_percent": {"Fe 3d": 61, "B 2p": 18, "Y 4d": 15, "the rest": 6}, "states_at_the_fermi_level_per_eV_per_atom_of_its_element": {"Y 4d": 0.24, "Fe 3d": 0.5, "B 2p": 0.15}}, "ground_state": {"method": "r²SCAN", "program": "our DFT code", "energy_above_hull_meV_per_atom": 48, "magnetic_order": "ferromagnetic", "kind_of_order_is_decided_in_this_method": false}, "notes_on_the_results": {"notes": ["Within 1.5 eV of the Fermi level the density of states, per eV and atom and averaged over about 0.1 eV, is highest (0.94) at +0.85 eV. Within 1.5 eV of the Fermi level it is lowest (0.31) at +0.05 eV.", "The remaining notes are on the crystal's structure and ground state.", "Learned potentials relaxed some other structures of this formula and put them higher, and DFT didn't calculate them, so one may still be lower.", "The magnetic order is undecided, since the lowest states are too close to rank with confidence."]}, "run_times": {"this_property": ["Our DFT code, r²SCAN single point with density of states (5 atoms, 11×11×11 k-mesh, 20×20×20 k-mesh for the density of states, spin-polarised): 22 s on 16 vCPUs (AMD EPYC)."]}}